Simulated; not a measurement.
{"material": "ZrO2, as a (001) film at -1% biaxial strain", "series": ["Fluorite oxides, in a cell of 32 formula units, as a (001) film at -1% strain: the host changes", "ZrO2, in a cell of 32 formula units, as a (001) film: the strain changes", "ZrO2, in a cell of 32 formula units, as a film at -1% strain: the film's plane changes"], "method": "Plane-wave PAW DFT in our DFT code, with static nuclei, in a neutral periodic cell of 32 formula units, Zr32O64. Structures were searched with the learned potential PET-MAD, which also proposed the steps, and relaxed on r²SCAN+rVV10's forces at the k-point (¼, ¼, ¼). Values in r²SCAN, PBEsol and LDA are each relaxed again in that functional, on its own lattice, and HSE06's are single points on the r²SCAN+rVV10 structures. Energies, gaps and charges are taken on four k-points that include Γ, after a search for lower electronic states, which also tries spin in the main method, and in the others if the gap is narrow. A gap is between the last filled and the first empty level there, a defect's included. The smooth cutoff is centred at 570 eV, or 510 eV in HSE06. The film is a bulk cell with no surfaces, whose plane is held at this strain from the same composition's stress-free polar phase (positive is tensile). It can stretch and shear out of that plane. The polar phase's long axis is a, its polar and spacer layers alternate along b, and its polar axis is c. Space groups are those of the pure oxides. The starting state was tested for a plateau by relaxing its atoms further, towards 0.001 eV/Å, and then its cell if they moved, and any fall of over 0.5 meV per formula unit was kept. The reversed states and any minimum on a route weren't tested so. The RPA (with screening to 400 eV) is a single point on r²SCAN's orbitals, with the r²SCAN+rVV10 structures folded back to their small cells (4×4×4 k-points for 12 atoms). Coordinations are Hoppe's effective ones, with their weighted bond lengths. Uniform reversal is a climbing elastic band on which the rows of anions along c are held in step, as is the ions' net shift along a and b. The atoms are otherwise free. A barrier is its top over the starting state. That top wasn't tested for a second unstable direction, so a lower way may lie beside it. The polarisation is half the charge that a reversal moves along c, by Berry phases. Those phases, and the images' and the reversed state's energies, are at (¼, ¼, ¼). The steepest slope is the field along c at which the band's own path would run downhill throughout. Nothing is relaxed in a field, so it only estimates the intrinsic coercive field. Real films switch by nuclei and moving walls, at lower fields. The free path holds no atoms, and its barrier depends on the cell's size. It was searched with PET-MAD, on which its way between the saddles rests. The other methods have only the saddle that is highest in the main one.", "known_errors": ["The checks against measurements give mean differences, for r²SCAN+rVV10 unless another method is named. Our marks were set beforehand. A value's is in brackets, and changes between compositions or stresses have to be within 50% of their size, with 80% going the right way.", "The polarisation by the tetragonal route, against spontaneous ones inferred from Y-doped HfO2 films: 12% off on 3 values (mark 20%). This met our marks.", "That polarisation, against √3 times the remanent one of (111) HfO2 films with Ce, Y or Zr: 2.1 times as large on 5 values (mark 20%); the changes are 46% off; 2 of 2 go the right way. This missed our marks. A remanent value counts only the part of a film that is polar and switches.", "The steepest slope of a uniform reversal's energy against its polarisation, on the route where it's least, against the coercive fields along c of (111) HfO2 films with Ce, Y or Zr: 7.7 times as large on 5 values (mark 50%). This missed our marks. Films switch by nuclei and moving walls.", "Barriers have no measured values. Other dopants weren't checked, nor the effects of vacancies or strain.", "VASP's r²SCAN+rVV10 differs by 4% on 22 barriers (of 74 meV per formula unit on average).", "In undoped crystals, on 24 barriers (of 106 meV per formula unit on average), the differences from the RPA are 5% for r²SCAN+rVV10, 7% for r²SCAN, 5% for PBEsol, 9% for LDA and 12% for HSE06.", "The free path is searched twice, the second time harder, and the lower sound one is kept. ", "Our DFT code warns that the Berry phases' mesh is coarse, but 2×2×4 k-points changed 15 polarisations by 0.3% at most.", "Another quasi-random arrangement of the dopants changed 48 uniform barriers by 11% on average, and 37 meV per formula unit at most."], "starting_state": {"r²SCAN+rVV10": {"a_b_c_A": [5.218, 5.01, 5.116], "volume_per_cation_site_A3": 33.44, "by_element": {"Zr": {"coordination": 6.8, "bond_A": 2.139, "bader_charge_e": 2.69}, "O": {"coordination": 3.4, "bond_A": 2.137, "bader_charge_e": -1.34}}, "mean_anion_shifts_from_fluorite_A": {"tetragonal_along_a": 0.35, "polar_along_c": 0.297, "antipolar_along_c": 0.291}, "mean_stress_in_the_plane_GPa": -4.8}, "gap_eV": {"r²SCAN+rVV10": 4.39, "HSE06": 5.51}}, "uniform_reversal": {"by the tetragonal structure": {"motion": "The threefold oxygens go back through their fluorite sites, and the same layers end polar.", "barrier_meV_per_formula_unit": {"r²SCAN+rVV10": 45.2, "r²SCAN": 43.8, "PBEsol": 43.4, "LDA": 40.1, "HSE06": 42.6, "RPA@r²SCAN": 47.4}, "polarisation_uC_per_cm2": {"r²SCAN+rVV10": 57.2, "r²SCAN": 55.5, "PBEsol": 57.8, "LDA": 59.2}, "steepest_slope_as_a_field_there_and_back_MV_per_cm": {"r²SCAN+rVV10": [11.5, 11.2], "r²SCAN": [11.3, 10.9], "PBEsol": [11.0, 10.8], "LDA": [11.7, 11.0]}, "reversed_state's_energy_meV_per_formula_unit": {"r²SCAN+rVV10": 0.0, "r²SCAN": 0.0, "PBEsol": 0.0, "LDA": 0.0}, "r²SCAN+rVV10": {"tetragonal_minimum": "yes", "anions'_mean_travel_against_the_cations_A": 0.594, "effective_charge_of_an_anion_over_that_travel_e": -2.01, "images": {"charge_switched_uC_per_cm2": [0.0, 7.6, 15.1, 22.9, 29.8, 42.4, 57.1, 71.9, 84.5, 91.5, 99.1, 106.9, 114.4], "energy_meV_per_formula_unit": [0.0, 7.8, 24.9, 40.5, 45.2, 35.5, 26.1, 35.4, 45.2, 40.5, 25.0, 7.8, 0.0], "largest_force_left_eV_per_A": 0.03}}, "top": {"r²SCAN+rVV10": {"a_b_c_A": [5.218, 5.01, 5.128], "volume_per_cation_site_A3": 33.51, "by_element": {"Zr": {"coordination": 6.4, "bond_A": 2.13, "bader_charge_e": 2.69}, "O": {"coordination": 3.2, "bond_A": 2.13, "bader_charge_e": -1.35}}, "mean_anion_shifts_from_fluorite_A": {"tetragonal_along_a": 0.297, "polar_along_c": 0.133, "antipolar_along_c": 0.097}, "mean_stress_in_the_plane_GPa": -5.1}, "gap_eV": {"r²SCAN+rVV10": 4.74, "HSE06": 5.88}}}, "with the layers changing roles": {"motion": "The spacer layers turn polar as the polar ones turn into spacers. Halfway is the Pbcn structure, or the tetragonal one where the antipolar shift vanishes.", "barrier_meV_per_formula_unit": {"r²SCAN+rVV10": 45.2, "r²SCAN": 43.9, "PBEsol": 43.4, "LDA": 40.1, "HSE06": 42.6, "RPA@r²SCAN": 47.4}, "polarisation_uC_per_cm2": {"r²SCAN+rVV10": 57.2, "r²SCAN": 55.5, "PBEsol": 57.8, "LDA": 59.2}, "steepest_slope_as_a_field_there_and_back_MV_per_cm": {"r²SCAN+rVV10": [11.1, 11.1], "r²SCAN": [10.7, 10.7], "PBEsol": [10.6, 10.6], "LDA": [10.7, 10.7]}, "reversed_state's_energy_meV_per_formula_unit": {"r²SCAN+rVV10": 0.0, "r²SCAN": 0.0, "PBEsol": 0.0, "LDA": 0.0}, "antipolar_shift_near_halfway_A": {"r²SCAN+rVV10": 0.0, "r²SCAN": 0.0, "PBEsol": 0.0, "LDA": 0.0}, "r²SCAN+rVV10": {"anions'_mean_travel_against_the_cations_A": 0.594, "effective_charge_of_an_anion_over_that_travel_e": -2.01, "images": {"charge_switched_uC_per_cm2": [0.0, 13.7, 29.8, 37.6, 46.5, 53.5, 56.7, 60.2, 67.6, 76.9, 84.5, 100.6, 114.4], "energy_meV_per_formula_unit": [0.0, 21.8, 45.2, 41.1, 31.5, 26.6, 26.1, 26.4, 31.2, 41.3, 45.2, 21.7, 0.0], "largest_force_left_eV_per_A": 0.03}}, "top": {"r²SCAN+rVV10": {"a_b_c_A": [5.218, 5.01, 5.128], "volume_per_cation_site_A3": 33.51, "by_element": {"Zr": {"coordination": 6.4, "bond_A": 2.13, "bader_charge_e": 2.69}, "O": {"coordination": 3.2, "bond_A": 2.13, "bader_charge_e": -1.35}}, "mean_anion_shifts_from_fluorite_A": {"tetragonal_along_a": 0.297, "polar_along_c": 0.133, "antipolar_along_c": 0.098}, "mean_stress_in_the_plane_GPa": -5.1}, "gap_eV": {"r²SCAN+rVV10": 4.74, "HSE06": 5.88}}}, "across the cation planes": {"motion": "The threefold oxygens go on through a plane of cations, by the Pbcm structure. That moves charge the opposite way to the other two routes.", "barrier_meV_per_formula_unit": {"r²SCAN+rVV10": 128.7, "r²SCAN": 140.1, "PBEsol": 135.0, "LDA": 134.9, "HSE06": 160.7, "RPA@r²SCAN": 146.4}, "polarisation_uC_per_cm2": {"r²SCAN+rVV10": 65.4, "r²SCAN": 66.5, "PBEsol": 65.4, "LDA": 65.8}, "steepest_slope_as_a_field_there_and_back_MV_per_cm": {"r²SCAN+rVV10": [14.0, 14.0], "r²SCAN": [14.8, 14.8], "PBEsol": [14.9, 14.8], "LDA": [15.0, 15.0]}, "reversed_state's_energy_meV_per_formula_unit": {"r²SCAN+rVV10": 0.0, "r²SCAN": 0.0, "PBEsol": 0.0, "LDA": 0.0}, "r²SCAN+rVV10": {"anions'_mean_travel_against_the_cations_A": 0.685, "effective_charge_of_an_anion_over_that_travel_e": -1.99, "images": {"charge_switched_uC_per_cm2": [0.0, 8.5, 19.2, 32.9, 48.5, 65.4, 82.2, 97.9, 111.5, 122.3, 130.8], "energy_meV_per_formula_unit": [0.0, 8.2, 33.7, 73.1, 111.9, 128.6, 112.0, 73.3, 33.8, 8.2, 0.0], "largest_force_left_eV_per_A": 0.03}}, "top": {"r²SCAN+rVV10": {"a_b_c_A": [5.218, 5.01, 5.016], "volume_per_cation_site_A3": 32.78, "by_element": {"Zr": {"coordination": 6.0, "bond_A": 2.115, "bader_charge_e": 2.67}, "O": {"coordination": 3.0, "bond_A": 2.102, "bader_charge_e": -1.34}}, "mean_anion_shifts_from_fluorite_A": {"tetragonal_along_a": 0.372, "polar_along_c": 0.627, "antipolar_along_c": 0.627}, "mean_stress_in_the_plane_GPa": -3.9}, "gap_eV": {"r²SCAN+rVV10": 4.52, "HSE06": 5.55}}}}, "easiest_uniform_route": {"r²SCAN+rVV10": "by the tetragonal structure or with the layers changing roles (within 2 meV)", "r²SCAN": "by the tetragonal structure or with the layers changing roles (within 2 meV)", "PBEsol": "by the tetragonal structure or with the layers changing roles (within 2 meV)", "LDA": "by the tetragonal structure or with the layers changing roles (within 2 meV)", "HSE06": "by the tetragonal structure or with the layers changing roles (within 2 meV)", "RPA@r²SCAN": "by the tetragonal structure or with the layers changing roles (within 2 meV)"}, "lowest_free_path_found": {"search": "PET-MAD relaxed 14 paths, towards 3 reversed states. The one that was kept, by its r²SCAN+rVV10 top, began as the route across the cation planes, taken by single rows of oxygen. It has 8 high summits in PET-MAD, of which r²SCAN+rVV10 refined 1.", "barrier_meV_per_formula_unit": {"r²SCAN+rVV10": 30.9, "r²SCAN": 31.4, "PBEsol": 28.5, "LDA": 31.7, "HSE06": 34.8}, "PET-MAD": {"deepest_well_on_the_way_under_both_polar_states_meV_per_formula_unit": 21}, "r²SCAN+rVV10": {"barrier_eV_per_cell": 0.99, "barrier_over_the_lowest_uniform_one": 0.68, "rows_of_oxygen_at_the_top": {"under a fifth of the way": 4, "on their way": 4, "over four fifths of the way": 0}}, "top": {"r²SCAN+rVV10": {"a_b_c_A": [5.218, 5.01, 5.128], "angles_deg": [87.6, 90.0, 90.0], "volume_per_cation_site_A3": 33.49, "by_element": {"Zr": {"coordination": 6.7, "bond_A": 2.136, "bader_charge_e": 2.68}, "O": {"coordination": 3.4, "bond_A": 2.132, "bader_charge_e": -1.34}}, "mean_anion_shifts_from_fluorite_A": {"tetragonal_along_a": 0.345, "polar_along_c": 0.425, "antipolar_along_c": 0.424}, "mean_stress_in_the_plane_GPa": -4.1}, "gap_eV": {"r²SCAN+rVV10": 4.47, "HSE06": 5.59}}}, "changes": {"from": "ZrO2, as a (001) film at 0% biaxial strain", "the barrier to uniform reversal by the tetragonal structure, in meV per formula unit": {"r²SCAN+rVV10": 1.1, "r²SCAN": 1.4, "PBEsol": -0.3, "LDA": -2.0, "HSE06": 0.1, "RPA@r²SCAN": -0.7, "methods_agree_on_the_sign": "too close to tell"}, "the barrier to uniform reversal with the layers changing roles, in meV per formula unit": {"r²SCAN+rVV10": 1.1, "r²SCAN": 1.5, "PBEsol": -0.3, "LDA": -2.0, "HSE06": 0.2, "RPA@r²SCAN": -0.7, "methods_agree_on_the_sign": "too close to tell"}, "the barrier to uniform reversal across the cation planes, in meV per formula unit": {"r²SCAN+rVV10": -2.9, "r²SCAN": -5.4, "PBEsol": -2.2, "LDA": 1.9, "HSE06": -6.1, "RPA@r²SCAN": 0.0, "methods_agree_on_the_sign": "too close to tell"}, "the barrier on the lowest free path found, in meV per formula unit": {"r²SCAN+rVV10": -2.7, "r²SCAN": -3.2, "PBEsol": -2.2, "LDA": -1.2, "HSE06": -3.1, "methods_agree_on_the_sign": "too close to tell"}, "the polarisation that reverses by the tetragonal structure, in μC/cm²": {"r²SCAN+rVV10": 3.5, "r²SCAN": 3.8, "PBEsol": 3.3, "LDA": 2.8, "methods_agree_on_the_sign": "yes"}, "the polarisation that reverses across the cation planes, in μC/cm²": {"r²SCAN+rVV10": -1.0, "r²SCAN": -1.3, "PBEsol": -0.8, "LDA": -0.3, "methods_agree_on_the_sign": "too close to tell"}}, "r²SCAN+rVV10_structure_at_the_top_by_the_tetragonal_structure": {"cell_A": [[10.436, 0.0, 0.0], [0.0, 10.021, 0.0], [-0.002, -0.01, 10.255]], "fractional_positions": {"Zr": "0.0071 0.0035 0.0107; 0.0071 0.0035 0.5107; 0.9930 0.2468 0.2607; 0.9930 0.2468 0.7607; 0.0071 0.5035 0.0107; 0.0071 0.5035 0.5107; 0.9930 0.7468 0.2607; 0.9930 0.7468 0.7607; 0.2429 0.0035 0.2607; 0.2429 0.0035 0.7607; 0.2570 0.2467 0.0108; 0.2570 0.2467 0.5108; 0.2429 0.5035 0.2607; 0.2429 0.5035 0.7607; 0.2570 0.7467 0.0108; 0.2570 0.7467 0.5108; 0.5071 0.0036 0.0107; 0.5071 0.0036 0.5107; 0.4930 0.2468 0.2608; 0.4930 0.2468 0.7608; 0.5071 0.5036 0.0107; 0.5071 0.5036 0.5107; 0.4930 0.7468 0.2608; 0.4930 0.7468 0.7608; 0.7429 0.0035 0.2607; 0.7429 0.0035 0.7607; 0.7570 0.2467 0.0107; 0.7570 0.2467 0.5107; 0.7429 0.5035 0.2607; 0.7429 0.5035 0.7607; 0.7570 0.7467 0.0107; 0.7570 0.7467 0.5107", "O": "0.1452 0.1339 0.1391; 0.1048 0.1339 0.3890; 0.1452 0.1339 0.6391; 0.1048 0.1339 0.8890; 0.0882 0.3893 0.1580; 0.1617 0.3893 0.4080; 0.0882 0.3893 0.6580; 0.1617 0.3893 0.9080; 0.1452 0.6339 0.1391; 0.1048 0.6339 0.3890; 0.1452 0.6339 0.6391; 0.1048 0.6339 0.8890; 0.0882 0.8893 0.1580; 0.1617 0.8893 0.4080; 0.0882 0.8893 0.6580; 0.1617 0.8893 0.9080; 0.3952 0.1160 0.1394; 0.3548 0.1160 0.3894; 0.3952 0.1160 0.6394; 0.3548 0.1160 0.8894; 0.3382 0.3605 0.1584; 0.4118 0.3606 0.4084; 0.3382 0.3605 0.6584; 0.4118 0.3606 0.9084; 0.3952 0.6160 0.1394; 0.3548 0.6160 0.3894; 0.3952 0.6160 0.6394; 0.3548 0.6160 0.8894; 0.3382 0.8605 0.1584; 0.4118 0.8605 0.4084; 0.3382 0.8605 0.6584; 0.4118 0.8605 0.9084; 0.6452 0.1339 0.1390; 0.6048 0.1338 0.3890; 0.6452 0.1339 0.6390; 0.6048 0.1338 0.8890; 0.5882 0.3892 0.1579; 0.6617 0.3892 0.4080; 0.5882 0.3892 0.6579; 0.6617 0.3892 0.9080; 0.6452 0.6339 0.1390; 0.6048 0.6338 0.3890; 0.6452 0.6339 0.6390; 0.6048 0.6338 0.8890; 0.5882 0.8893 0.1580; 0.6617 0.8893 0.4080; 0.5882 0.8893 0.6580; 0.6617 0.8893 0.9080; 0.8952 0.1160 0.1393; 0.8548 0.1160 0.3893; 0.8952 0.1160 0.6393; 0.8548 0.1160 0.8893; 0.8382 0.3606 0.1583; 0.9117 0.3606 0.4083; 0.8382 0.3606 0.6583; 0.9117 0.3606 0.9083; 0.8952 0.6160 0.1393; 0.8548 0.6160 0.3893; 0.8952 0.6160 0.6393; 0.8548 0.6160 0.8893; 0.8382 0.8606 0.1583; 0.9117 0.8606 0.4083; 0.8382 0.8606 0.6583; 0.9117 0.8606 0.9083"}}, "run_times": ["tighter r²SCAN+rVV10 relaxations of the phases in our DFT code, 6 runs (96 atoms): 42 to 110 s each on 8 vCPUs (AMD EPYC).", "one route's r²SCAN+rVV10 relaxations and elastic bands in our DFT code, with starts and steps from PET-MAD, 3 runs (96 atoms): 506 to 635 s each on 4 vCPUs (AMD EPYC).", "a search for paths with PET-MAD, and its r²SCAN+rVV10 saddles in our DFT code (96 atoms): 870 s on 8 vCPUs (AMD EPYC).", "a search for paths with PET-MAD, and its r²SCAN+rVV10 saddles in our DFT code (96 atoms): 937 s on 16 vCPUs (AMD EPYC).", "r²SCAN+rVV10 single points in our DFT code, with a search for lower electronic states and Bader charges (96 atoms): 855 s on 8 vCPUs (AMD EPYC).", "the phases, bands and saddle relaxed again in r²SCAN, in our DFT code, with steps from PET-MAD (96 atoms): 1,282 s on 8 vCPUs (AMD EPYC).", "tighter r²SCAN relaxations of the phases in our DFT code (96 atoms): 278 s on 8 vCPUs (AMD EPYC).", "r²SCAN single points in our DFT code, with a search for lower electronic states (96 atoms): 275 s on 16 vCPUs (AMD EPYC).", "the phases, bands and saddle relaxed again in PBEsol, in our DFT code, with steps from PET-MAD (96 atoms): 1,019 s on 4 vCPUs (AMD EPYC).", "tighter PBEsol relaxations of the phases in our DFT code (96 atoms): 117 s on 8 vCPUs (AMD EPYC).", "PBEsol single points in our DFT code, with a search for lower electronic states (96 atoms): 98 s on 8 vCPUs (AMD EPYC).", "the phases, bands and saddle relaxed again in LDA, in our DFT code, with steps from PET-MAD (96 atoms): 1,452 s on 4 vCPUs (AMD EPYC).", "tighter LDA relaxations of the phases in our DFT code (96 atoms): 215 s on 8 vCPUs (AMD EPYC).", "LDA single points in our DFT code, with a search for lower electronic states (96 atoms): 70 s on 16 vCPUs (AMD EPYC).", "HSE06 single points in our DFT code, with a search for lower electronic states (96 atoms): 59 s on one H200.", "single point with r²SCAN, then the RPA, in our DFT code, 6 runs (12 atoms): 15 to 24 s each on one H200.", "single point with r²SCAN, then the RPA, in our DFT code (12 atoms): 14 s on one H100.", "r²SCAN+rVV10 single points in our DFT code, with a search for lower electronic states and Berry phases (96 atoms): 1,062 s on 8 vCPUs (AMD EPYC).", "r²SCAN single points in our DFT code, with a search for lower electronic states and Berry phases (96 atoms): 725 s on 16 vCPUs (AMD EPYC).", "PBEsol single points in our DFT code, with a search for lower electronic states and Berry phases (96 atoms): 178 s on 16 vCPUs (AMD EPYC).", "LDA single points in our DFT code, with a search for lower electronic states and Berry phases (96 atoms): 158 s on 16 vCPUs (AMD EPYC)."]}